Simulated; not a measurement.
{"formula": "SrAu2In2", "space_group": "I4/mmm", "property": "plasma frequency and Fermi velocity", "method": {"name": "r²SCAN", "program": "The DFT code and BoltzTraP2 26.3.1", "known_error": "In our tests on 28 metals, its plasma frequencies missed the measured ones by 13% in the median and were mostly too high, most of all in the magnets Fe and FeSn, at 1.7 and 2.6 times the measured."}, "notes": ["BoltzTraP2 interpolated the bands from 161 irreducible k-points. The sums over the Fermi surface are at 300 K, without spin–orbit coupling. The plasma frequency is Drude's, unscreened. All electrons are taken to have one mean free path λ, which isn't calculated. Correlations that make electrons heavier are left out."], "structure": {"cell": {"a": 4.511, "c": 12.216}, "sites": [["Sr", "2a", 0, 0, 0], ["Au", "4e", 0, 0, 0.388], ["In", "4d", 0, 0.5, 0.25]], "relaxed_in": "r²SCAN", "starting_structure": "a calculated one from the Open Quantum Materials Database"}, "values": {"plasma_frequency_eV": 5.85, "rms_fermi_velocity_1e5_m_per_s": 8.2, "resistivity_times_mean_free_path_1e-16_ohm_m2": 12.4, "lowest_plasma_frequency_eV": 5.11, "highest_plasma_frequency_eV": 6.19, "resistivity_times_mean_free_path_along_best_axis_1e-16_ohm_m2": 10.9, "resistivity_times_mean_free_path_along_worst_axis_1e-16_ohm_m2": 17.1}, "ground_state": {"method": "r²SCAN", "program": "dft", "energy_above_hull_meV_per_atom": 16, "magnetic_order": "none"}, "notes_on_the_results": {"notes": ["The plasma frequency is 6.19 eV in the ab plane and 5.11 along c, with a root mean square of 5.85. On their own k-mesh, these sums have 0.49 states per eV and atom at the Fermi level.", "The resistivity times λ is 10.9 × 10⁻¹⁶ Ω m² in the ab plane and 17.1 along c, with a harmonic mean of 12.4.", "The remaining notes are on the crystal's structure and ground state.", "The crystal lies 16 meV per atom above another structure of this formula, a measured one (COD 4308152) in space group Pnma."]}, "run_times": {"this_property": ["r²SCAN single point with band energies, 3 runs (5 atoms, 400 k-points): from 12 s (bands at 65 k-points) to 20 s (bands at 320 k-points) on 4 vCPUs (AMD EPYC), summing to 45 s.", "BoltzTraP2, band interpolation and Boltzmann transport, 2 runs (5 atoms, 5 bands): 9 s (65 irreducible k-points) and 10 s (161 irreducible k-points) on 4 vCPUs (AMD EPYC).", "Together these used 4.3 vCPU-minutes."]}}